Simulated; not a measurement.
{"formula": "Nb4Ru5Ir", "space_group": "P-1", "property": "orbital make-up of the electronic states", "method": {"name": "r²SCAN, with Löwdin's projections of the states", "program": "our DFT code", "known_error": "In our tests on 61 crystals, our DFT code and VASP agreed within 0.05 eV on a centre and 1 point on a share nine times in ten, but another choice of orbitals often changes a share by 10 to 60% of itself, and typically moves a centre by 0.1 eV, or by 0.3 for an early metal's d and 0.7 for a metal's p."}, "notes": ["Our DFT code projects the states on free atoms' orbitals, made orthogonal by Löwdin's method, and our own script averages over energy, so counts and shares are approximate.", "A shell's centre is the mean energy of the middle 80% of its filled states, over all its element's atoms, and its marks are the means around their 10% and 90% points. Its count includes its share of the bonds, so a formally empty shell has one too.", "Energies are from the Fermi level, and states are counted down to −12 eV, or −17 for Nb 4d. A shell may have gaps between its marks, so its centre is a mean and needn't be a level. Weight in a distant band can pull a mark far out, and the centre too.", "Densities of states are of both spins, and are converged to about 5%, except beside narrow peaks and in dips. Those at the Fermi level are averaged over about 0.1 eV, so beside a steep edge they take in its tail.", "The rest of the states lies in shells that aren't named, such as most elements' outer s, or in no orbital, as between the atoms. Most metals' empty p shells aren't projected on, so their neighbours' counts and shares take in part of that weight.", "These states are calculated without spin–orbit coupling, which would split Ir 5d."], "structure": {"cell": {"a": 4.735, "b": 5.443, "c": 6.574, "alpha": 75.23, "beta": 72.07, "gamma": 78.26}, "sites": [["Nb", "2i", 0.1993, 0.8336, 0.6256], ["Nb", "2i", 0.3496, 0.6271, 0.1974], ["Ru", "1a", 0, 0, 0], ["Ru", "2i", 0.2456, 0.3304, 0.594], ["Ru", "2i", 0.393, 0.1067, 0.1986], ["Ir", "1c", 0, 0.5, 0]], "relaxed_in": "r²SCAN", "starting_structure": "a calculated one from the Alexandria database"}, "values": {"filled_shells": {"Nb 4d": {"electrons_per_atom": 4.0, "centre_eV": -3.02, "lower_mark_eV": -5.1, "upper_mark_eV": -0.8}, "Ru 4d": {"electrons_per_atom": 7.3, "centre_eV": -2.74, "lower_mark_eV": -4.8, "upper_mark_eV": -0.8}, "Ir 5d": {"electrons_per_atom": 7.9, "centre_eV": -3.43, "lower_mark_eV": -5.2, "upper_mark_eV": -1.1}}, "states_at_the_fermi_level_per_eV_per_atom": 0.58, "mean_states_per_eV_per_atom_in_ranges_from_the_fermi_level": {"−1.5 to 0 eV": 0.97, "−0.3 to 0 eV": 0.64, "0 to 0.3 eV": 0.55, "0 to 1.5 eV": 0.78}, "shares_at_the_fermi_level_percent": {"Ru 4d": 45, "Nb 4d": 34, "Ir 5d": 7, "the rest": 14}, "states_at_the_fermi_level_per_eV_per_atom_of_its_element": {"Nb 4d": 0.5, "Ru 4d": 0.52, "Ir 5d": 0.38}}, "ground_state": {"method": "r²SCAN", "program": "our DFT code", "energy_above_hull_meV_per_atom": 55, "magnetic_order": "none"}, "notes_on_the_results": {"notes": ["Within 1.5 eV of the Fermi level the density of states, per eV and atom and averaged over about 0.1 eV, is highest (1.29) at the lower end of that range. Within 1.5 eV of the Fermi level it is lowest (0.53) at +0.15 eV."]}, "run_times": {"this_property": ["Our DFT code, r²SCAN single point with density of states (10 atoms, 336 k-points, 2,145-point k-mesh for the density of states): 72 s on 16 vCPUs (AMD EPYC)."]}}